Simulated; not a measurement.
{"formula": "CsPuSF2", "space_group": "Cmcm", "property": "Bader charges", "method": {"name": "r²SCAN, with Bader's analysis of the density", "program": "our DFT code", "known_error": "In our tests on over 100 crystals, our DFT code's and VASP's mean charges of an element differed by 0.01 e in the median, and by about 0.3 e at most, in perchlorates, where our DFT code's match a calculation with all the electrons."}, "notes": ["A Bader charge is not an oxidation state: in a salt it's usually smaller, and in an alloy it also counts how the atoms share the space.", "Our own script averages the atoms' charges, and gives any maximum of the density on a bond between two like atoms of a non-metal or metalloid to those atoms.", "Electrons between the atoms, as in an electride, count as an atom's unless the density has a maximum there.", "The values leave out spin–orbit coupling.", "The remaining notes are on the crystal's structure and ground state.", "A partly filled 5f shell has several states in r²SCAN, and a calculation can end in one that is up to 0.1 eV per atom above the lowest, with another gap and another ranking of the magnetic orders.", "r²SCAN can give a metal moments that are too large, or that the real one lacks, and can choose the wrong order."], "caution": "The crystal's structure or ground state is in some doubt; see the notes after the results.", "values": {"mean_charges_e": {"Cs": 0.91, "Pu": 2.01, "S": -1.3, "F": -0.81}, "mean_basin_volumes_Å3": {"Cs": 35.5, "Pu": 20.2, "S": 33.2, "F": 16.9}}, "structure": {"cell": {"a": 4.033, "b": 15.185, "c": 8.053}, "sites": [["Cs", "4c", 0, 0.2651, 0.25], ["Pu", "4a", 0, 0, 0], ["S", "4c", 0, 0.5151, 0.25], ["F", "8f", 0, 0.1441, 0.5383]], "relaxed_in": "r²SCAN", "starting_structure": "a calculated one from the Alexandria database"}, "ground_state": {"method": "r²SCAN", "program": "our DFT code", "energy_above_hull_meV_per_atom": 38, "magnetic_order": "ferromagnetic", "kind_of_order_is_decided_in_this_method": false}, "notes_on_the_results": {"notes": ["The remaining notes are on the crystal's structure and ground state.", "The ground state's moments on plutonium are the spins alone, without the orbital moments that spin–orbit coupling brings. The real moments on plutonium, and their order, may be quite different, or they may vanish.", "The magnetic order is undecided, since the lowest states are too close to rank with confidence.", "r²SCAN puts the filled 5f levels of plutonium too high and the empty ones too low, which can close a gap, and then makes its magnetic order unreliable. Such salts are usually insulators, so the real crystal may well have a gap.", "Spin–orbit coupling takes the ground state's density of states at the Fermi level from 0.02 to 0.22 per eV per atom."]}, "run_times": {"this_property": ["Our DFT code, r²SCAN single point with Bader charges (10 atoms, 160 k-points, spin-polarised): 2.3 min on 4 vCPUs (Intel Xeon)."]}}